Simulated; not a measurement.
{"formula": "Mg5Zr", "space_group": "C2/m", "property": "orbital make-up of the electronic states", "method": {"name": "r²SCAN, with Löwdin's projections of the states", "program": "our DFT code", "known_error": "In our tests on 61 crystals, our DFT code and VASP agreed within 0.05 eV on a centre and 1 point on a share nine times in ten, but another choice of orbitals often changes a share by 10 to 60% of itself, and typically moves a centre by 0.1 eV, or by 0.3 for an early metal's d and 0.7 for a metal's p."}, "notes": ["Our DFT code projects the states on free atoms' orbitals, made orthogonal by Löwdin's method, and our own script averages over energy, so counts and shares are approximate.", "A shell's centre is the mean energy of the middle 80% of its filled states, over all its element's atoms, and its marks are the means around their 10% and 90% points. Its count includes its share of the bonds, so a formally empty shell has one too.", "Energies are from the Fermi level, and states are counted down to −17 eV. A shell may have gaps between its marks, so its centre is a mean and needn't be a level. Weight in a distant band can pull a mark far out, and the centre too.", "Densities of states are of both spins, and are converged to about 5%, except beside narrow peaks and in dips. Those at the Fermi level are averaged over about 0.1 eV, so beside a steep edge they take in its tail."], "caution": "Some of these results are doubtful; see the notes after them.", "structure": {"cell": {"a": 13.819, "b": 3.109, "c": 6.418, "beta": 102.88}, "sites": [["Mg", "2a", 0, 0, 0], ["Mg", "4i", 0.3329, 0, 0.1691], ["Mg", "4i", 0.3338, 0, 0.6649], ["Zr", "2c", 0, 0, 0.5]], "relaxed_in": "r²SCAN", "starting_structure": "a calculated one from the Alexandria database"}, "values": {"filled_shells": {"Zr 4d": {"electrons_per_atom": 3.8, "centre_eV": -1.15, "lower_mark_eV": -2.8, "upper_mark_eV": -0.2}}, "states_at_the_fermi_level_per_eV_per_atom": 0.47, "mean_states_per_eV_per_atom_in_ranges_from_the_fermi_level": {"−1.5 to 0 eV": 0.61, "−0.3 to 0 eV": 0.55, "0 to 0.3 eV": 0.52, "0 to 1.5 eV": 0.53}, "shares_at_the_fermi_level_percent": {"Zr 4d": 51, "the rest": 49}, "states_at_the_fermi_level_per_eV_per_atom_of_its_element": {"Zr 4d": 1.45}}, "ground_state": {"method": "r²SCAN", "program": "our DFT code", "energy_above_hull_meV_per_atom": 42, "magnetic_order": "none"}, "notes_on_the_results": {"notes": ["Within 1.5 eV of the Fermi level the density of states, per eV and atom and averaged over about 0.1 eV, is highest (0.69) at −0.55 eV. Within 1.5 eV of the Fermi level it is lowest (0.43) at +0.70 eV.", "The rest of the states lies in shells that aren't named, such as most elements' outer s, or in no orbital, as between the atoms. At the Fermi level it is so large that the named shells are a poor description. Most metals' empty p shells aren't projected on, so their neighbours' counts and shares take in part of that weight.", "The remaining notes are on the crystal's structure and ground state.", "Another structure of this formula, one from Alexandria in space group P4/mmm, lies 24 meV per atom below the crystal."]}, "run_times": {"this_property": ["Our DFT code, r²SCAN single point with density of states (6 atoms, 864 k-points, 5,324-point k-mesh for the density of states): 59 s on 16 vCPUs (Intel Xeon)."]}}